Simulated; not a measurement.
{"case": "H as an interstitial at the interface of Pt(001) on GaN(0001)", "method": "The results below are calculated by density functional theory, and not measured. Each follows the name of its functional. The learned potential PET-MAD relaxed 251 starting structures. From its lowest, the roomiest holes, forms found in other regions and displacements of the best, r²SCAN in our DFT code (PAW, 500 eV, Gaussian smearing of 0.1 eV) relaxed 36 to 0.02 eV/Å on a shifted 4×2 k-mesh, and gave the listed sites' values on 7×4. The slab has a dipole correction. Its two ends are held, at the distance that PET-MAD's relaxation or else the clean cell gave, unless r²SCAN's stress across it was over 0.3 GPa and so reset that. HSE06, also in our DFT code, ran on the whole cell at r²SCAN's structures. Its value is its difference from r²SCAN on 2×2, added to r²SCAN's. Taking that on 2×2 with another shift instead moves the energies and shifts that are given by up to 0.01 eV. For 4 of HSE06's sites our DFT code warned that a state with a gap or unpaired electrons might lie lower, which wasn't pursued. Band edges are the bulk crystal's in the same functional, placed in the cell by the potential at its atoms. For the lower density, only each region's lowest site, and any undistorted rival of a distorted one, were relaxed again by r²SCAN in a wider cell, with spin where they had it and values on 3×3. The meshes leave a change of under about 0.03 eV between the densities unresolved. A site has spin only where a moment is given. Nothing has spin–orbit coupling.", "check_against_measurements": "Too few measurements were found to check this method on compounds: r²SCAN missed 5 measured shifts of the barrier, all but one by hydrogen at an unknown density, by 0.06 eV (root mean square), against 0.14 eV for guessing no change. At contacts on Si and Ge the same method failed its checks of both segregation energies and shifts. No measurement tested a segregation or partition energy at a contact on a compound, which site is lowest, the barriers themselves, or any value in HSE06 or at the lower density.", "numerical_checks": "In 24 cases at contacts, r²SCAN single points in VASP came within 0.08 eV of our DFT code's for one segregation energy each and any shift, and a finer k-mesh moved those by up to 0.04 eV. A longer search found no lower site for that energy but for a form of Se in Si that only a dense sheet can take. A slab thinner by a fifth moved four dopants' energies at one contact by up to 0.07 eV from the semiconductor's interior and 0.13 eV from the metal's.", "limits": "This is one ordered interface at 0 K, with one dopant atom in each cell. It has no steps, dislocations, vacancies, clusters or second phases, which can dominate a real sample, and nothing tests whether so much of the dopant would dissolve.", "interface": "Calculated figures here are r²SCAN's, unless another method is named. Pt (fcc, space group Fm-3m, with a = 3.94 Å before straining) is laid with its (001) face on GaN(0001), and its [1 1 0] direction along the semiconductor's [−2 1 1 0]. The semiconductor has r²SCAN's own lattice, and the contact is strained to fit it, by +1.7% along that direction and −1.1% across it, with a shear strain of 3.1%. This orientation was picked because it fits a small cell, and needn't be the one in which a real film grows. The GaN ends in a plane of 8 Ga. The next plane has 9 Pt, and the one over it 9 Pt. The bonds from the semiconductor to the contact, up to 1.2 times the sum of the covalent radii, are 12 Ga–Pt of 2.46 to 3.04 Å. The slab has 24 Å of the semiconductor under 14 Å of the contact. The contact's far face is held on the strained crystal's sites, and is bare. The clean slab is calculated without spin, though r²SCAN would give the contact moments of up to 0.3 μB an atom, which the real metal lacks. Hydrogen closes 6 of the 8 bonds of the semiconductor's far face, and lone pairs fill the rest. A thick or doped crystal would screen the semiconductor's polarisation, but this slab doesn't, so an electron's energy falls by 0.035 eV for each Å of depth. The learned potential PET-MAD searched over where the contact begins and how the two lie, with single atoms of Pt added or removed, and r²SCAN relaxed 4 of its lowest structures. The lowest of those was taken. Short anneals with that potential then found no lower arrangement of the same atoms. The search may have missed a lower structure, and kept only abrupt ones, so any mixing or further reaction of the two crystals is left out. The structure wasn't compared with a measured one.", "definitions": "The segregation energy is that of the cell with H on the lowest site found at the interface, less that with it on the lowest found in one side's interior, both as an interstitial. It is negative where the dopant prefers the interface, which reaches from about 2.8 Å under the boundary to 4.1 Å over it. The boundary is the height at which GaN, below, meets Pt. The energies in sites count from that lowest site at the interface. Every cell is neutral and has one dopant, so in an interior too the dopants form a sheet. Its carriers can pass to the other side, 1 to 2 nm away, so that reference isn't a bulk crystal's at a set Fermi level. The shift is the doped cell's barrier for electrons less the clean cell's, from the electrostatic potential at the deep atoms of each side, so that it includes any band bending in the first 1 to 2 nm. The barrier for holes changes by as much the other way. A barrier lies between the Fermi level and a band edge of bulk GaN, and is negative where the Fermi level is in that band. H was also tried in place of Pt, with DFT only where the potential put that near the lowest. Sites that replace different atoms are compared at the chemical potentials that the crystals GaN and Pt set. It wasn't tried in place of Ga or N, where it may lie lower.", "warnings": ["HSE06 had a coarse k-mesh here, on which other contacts' shifts were up to about 0.1 eV off.", "Inside GaN the dopant trades some charge with Pt, which lowers that reference by an amount that depends on its depth and density.", "Some of these results are doubtful; see the notes after them."], "dopant_density_in_1e14_per_cm2": 1.42, "segregation_energy_eV": {"from the interior of GaN": {"r2SCAN": -2.45, "HSE06": -2.47}, "from the interior of Pt": {"r2SCAN": -0.8, "HSE06": -0.68}}, "electron_barrier_shift_eV": {"r2SCAN": -0.02, "HSE06": -0.02}, "lowest_site_at_the_interface": {"relaxed_in": "r2SCAN", "place": "the interface", "sort": "as an interstitial", "height_over_the_boundary_A": 0.4, "neighbours": "2 Pt at 1.71 to 1.72 Å"}, "partition_energy_eV": {"inside Pt less inside GaN": {"r2SCAN": -1.65, "HSE06": -1.79}}, "barriers_eV": {"r2SCAN": {"clean": {"for electrons": 1.58, "for holes": 0.77}, "doped": {"for electrons": 1.56, "for holes": 0.79}}, "HSE06": {"clean": {"for electrons": 2.04, "for holes": 1.16}, "doped": {"for electrons": 2.02, "for holes": 1.18}}}, "at_a_lower_density_in_r2SCAN": {"dopant_density_in_1e14_per_cm2": 0.71, "segregation_energy_eV": {"from the interior of GaN": -2.07, "from the interior of Pt": -0.81}, "electron_barrier_shift_eV": 0.0, "neighbours_at_the_interface": "2 Pt at 1.71 to 1.72 Å"}, "sites": [{"relaxed_in": "r2SCAN", "place": "the interior of GaN", "sort": "as an interstitial", "height_over_the_boundary_A": -12.6, "neighbours": "1 N at 1.03 Å", "counts_as_the_interface": false, "energy_eV": {"r2SCAN": 2.47}, "raises_the_upper_ends_levels_against_the_lowers_by_eV": {"r2SCAN": 1.4}}, {"relaxed_in": "r2SCAN", "place": "the interior of GaN", "sort": "as an interstitial", "height_over_the_boundary_A": -12.6, "neighbours": "1 N at 1.03 Å", "counts_as_the_interface": false, "energy_eV": {"r2SCAN": 2.45, "HSE06": 2.47}, "raises_the_upper_ends_levels_against_the_lowers_by_eV": {"r2SCAN": 1.39}}, {"relaxed_in": "r2SCAN", "place": "the interface", "sort": "as an interstitial", "height_over_the_boundary_A": 0.3, "neighbours": "2 Pt at 1.69 to 1.70 Å", "counts_as_the_interface": true, "energy_eV": {"r2SCAN": 0.1}, "electron_barrier_shift_eV": {"r2SCAN": -0.04}}, {"relaxed_in": "r2SCAN", "place": "the interface", "sort": "as an interstitial", "height_over_the_boundary_A": 0.4, "neighbours": "2 Pt at 1.66 to 1.70 Å", "counts_as_the_interface": true, "energy_eV": {"r2SCAN": 0.18}, "electron_barrier_shift_eV": {"r2SCAN": -0.02}}, {"relaxed_in": "r2SCAN", "place": "the interface", "sort": "as an interstitial", "height_over_the_boundary_A": 0.4, "neighbours": "2 Pt at 1.71 to 1.72 Å", "counts_as_the_interface": true, "energy_eV": {"r2SCAN": 0.0, "HSE06": 0.0}, "electron_barrier_shift_eV": {"r2SCAN": -0.02, "HSE06": -0.02}}, {"relaxed_in": "r2SCAN", "place": "the interface", "sort": "as an interstitial", "height_over_the_boundary_A": 0.4, "neighbours": "2 Pt at 1.71 to 1.72 Å", "counts_as_the_interface": true, "energy_eV": {"r2SCAN": 0.05, "HSE06": 0.03}, "electron_barrier_shift_eV": {"r2SCAN": 0.0, "HSE06": 0.0}}, {"relaxed_in": "r2SCAN", "place": "the interior of Pt", "sort": "as an interstitial", "height_over_the_boundary_A": 8.0, "neighbours": "4 Pt at 1.79 to 1.84 Å", "counts_as_the_interface": false, "energy_eV": {"r2SCAN": 0.8, "HSE06": 0.68}}, {"relaxed_in": "r2SCAN", "place": "the interior of Pt", "sort": "as an interstitial", "height_over_the_boundary_A": 10.1, "neighbours": "4 Pt at 1.79 to 1.83 Å", "counts_as_the_interface": false, "energy_eV": {"r2SCAN": 0.85}}], "change_in_an_electrons_potential_energy": {"about": "In r²SCAN, with the dopant on that lowest site: the median over the other atoms in slices of 4 Å, against the deep atoms of GaN.", "height_over_the_boundary_A": [-25, -22, -18, -14, -10, -6, -2, 2, 6, 10, 14], "eV": [0.0, 0.0, 0.0, 0.0, 0.0, 0.0, 0.0, 0.03, 0.02, 0.02, 0.02]}, "structures": {"about": "Cartesian positions in Å, both relaxed in r²SCAN. The doped one has the lowest site at the interface, and began from PET-MAD's relaxed structure. Atoms count from 1.", "cell": [[-6.3657, 0.0, 0.0], [3.1829, -11.0258, 0.0], [0.0, 0.0, 54.1248]], "boundary_z": 32.68, "held_atoms": [1, 2, 9, 10, 17, 18, 25, 26, 33, 34, 41, 42, 49, 50, 57, 58, 65, 66, 67, 68, 69, 70, 197, 198, 202, 203, 207, 208, 212, 213, 217, 218, 222, 223, 227, 228, 232, 233, 237, 238], "clean": ["Ga -1.649 -8.306 8.101", "N -3.176 -9.184 7.463", "Ga -1.585 -8.269 13.302", "N -1.578 -8.264 10.058", "Ga -3.175 -9.188 10.697", "N -3.175 -9.186 12.650", "N -1.583 -8.268 15.248", "Ga -3.174 -9.186 15.897", "Ga -3.176 -5.510 8.145", "N 1.597 -6.432 7.519", "Ga -3.175 -5.511 13.305", "N -3.175 -5.512 10.062", "Ga 1.591 -6.435 10.714", "N 1.600 -6.430 12.658", "N -3.174 -5.511 15.250", "Ga 1.600 -6.430 15.896", "Ga -4.839 -2.793 8.101", "N 0.007 -3.677 7.460", "Ga -4.768 -2.756 13.302", "N -4.759 -2.751 10.058", "Ga 0.008 -3.673 10.696", "N 0.008 -3.673 12.649", "N -4.766 -2.755 15.248", "Ga 0.009 -3.673 15.897", "Ga 1.663 -8.306 8.101", "N 0.007 -9.188 7.520", "Ga 1.601 -8.269 13.302", "N 1.593 -8.264 10.058", "Ga 0.008 -9.176 10.714", "N 0.008 -9.187 12.657", "N 1.600 -8.268 15.248", "Ga 0.009 -9.186 15.896", "Ga 0.007 -5.437 8.101", "N -1.583 -6.432 7.519", "Ga 0.008 -5.509 13.302", "N 0.008 -5.519 10.058", "Ga -1.575 -6.435 10.714", "N -1.584 -6.430 12.658", "N 0.009 -5.511 15.248", "Ga -1.582 -6.430 15.896", "Ga -1.513 -2.793 8.100", "N -3.176 -3.670 7.521", "Ga -1.582 -2.756 13.302", "N -1.592 -2.751 10.058", "Ga -3.175 -3.664 10.714", "N -3.175 -3.675 12.658", "N -1.582 -2.755 15.248", "Ga -3.174 -3.673 15.896", "Ga -3.176 -0.007 8.143", "N -4.768 -0.919 7.519", "Ga 0.008 -11.024 13.306", "N 0.008 -11.022 10.061", "Ga -4.771 -0.923 10.715", "N -4.765 -0.917 12.658", "N 0.009 -11.024 15.250", "Ga -4.766 -0.917 15.896", "Ga -3.176 -10.942 8.103", "N -1.583 -0.919 7.519", "Ga -3.175 -11.022 13.302", "N -6.358 -0.009 10.060", "Ga -1.580 -0.923 10.715", "N -1.584 -0.917 12.658", "N -3.174 -11.023 15.248", "Ga -1.582 -0.917 15.896", "H 1.614 -6.422 6.500", "H 0.007 -9.207 6.501", "H -1.600 -6.422 6.501", "H -3.176 -3.690 6.503", "H -4.783 -0.908 6.500", "H -1.569 -0.908 6.500", "Ga -1.582 -8.267 18.490", "N -3.174 -9.186 17.842", "Ga -1.581 -8.267 23.675", "N -1.582 -8.267 20.436", "Ga -3.173 -9.186 21.083", "N -3.173 -9.186 23.029", "Ga -3.174 -5.511 18.489", "N 1.601 -6.430 17.842", "Ga -3.173 -5.510 23.675", "N -3.173 -5.510 20.435", "Ga 1.601 -6.429 21.083", "N 1.601 -6.429 23.029", "Ga -4.765 -2.754 18.490", "N 0.009 -3.673 17.842", "Ga -4.764 -2.754 23.676", "N -4.765 -2.754 20.436", "Ga 0.010 -3.673 21.083", "N 0.010 -3.673 23.029", "Ga 1.601 -8.267 18.490", "N 0.009 -9.186 17.842", "Ga 1.601 -8.267 23.677", "N 1.601 -8.267 20.436", "Ga 0.010 -9.186 21.083", "N 0.010 -9.186 23.029", "Ga 0.009 -5.511 18.490", "N -1.582 -6.430 17.842", "Ga 0.010 -5.510 23.677", "N 0.010 -5.510 20.435", "Ga -1.582 -6.429 21.083", "N -1.581 -6.429 23.029", "Ga -1.582 -2.754 18.490", "N -3.174 -3.673 17.842", "Ga -1.581 -2.754 23.677", "N -1.582 -2.754 20.436", "Ga -3.173 -3.673 21.083", "N -3.173 -3.672 23.029", "Ga 0.009 -11.024 18.489", "N -4.765 -0.917 17.842", "Ga 0.010 -11.023 23.676", "N 0.010 -11.023 20.435", "Ga -4.765 -0.916 21.083", "N -4.764 -0.916 23.029", "Ga -3.174 -11.024 18.490", "N -1.582 -0.917 17.842", "Ga -3.173 -11.023 23.677", "N -3.173 -11.023 20.436", "Ga -1.582 -0.916 21.083", "N -1.581 -0.916 23.029", "Ga -1.578 -8.263 28.872", "N -1.581 -8.267 25.621", "Ga -3.171 -9.185 26.271", "N -3.170 -9.183 28.218", "N -1.579 -8.266 30.824", "Ga -3.178 -9.185 31.473", "Ga -3.167 -5.508 28.869", "N -3.173 -5.510 25.620", "Ga 1.603 -6.428 26.270", "N 1.604 -6.426 28.217", "N -3.170 -5.511 30.820", "Ga 1.592 -6.430 31.453", "Ga -4.758 -2.753 28.869", "N -4.764 -2.753 25.622", "Ga 0.011 -3.672 26.271", "N 0.013 -3.671 28.217", "N -4.758 -2.753 30.820", "Ga 0.006 -3.675 31.456", "Ga 1.599 -8.267 28.858", "N 1.602 -8.267 25.624", "Ga 0.009 -9.186 26.270", "N 0.007 -9.187 28.215", "N 1.591 -8.265 30.801", "Ga 0.012 -9.177 31.518", "Ga 0.006 -5.512 28.859", "N 0.010 -5.510 25.623", "Ga -1.582 -6.430 26.268", "N -1.583 -6.431 28.213", "N 0.000 -5.513 30.800", "Ga -1.574 -6.417 31.553", "Ga -1.584 -2.756 28.863", "N -1.581 -2.754 25.623", "Ga -3.173 -3.673 26.269", "N -3.172 -3.674 28.214", "N -1.585 -2.761 30.807", "Ga -3.156 -3.676 31.552", "Ga 0.010 -11.022 28.869", "N 0.010 -11.023 25.622", "Ga -4.763 -0.917 26.271", "N -4.762 -0.917 28.217", "N -3.171 -0.002 30.818", "Ga -4.757 -0.920 31.513", "Ga -3.171 -11.023 28.862", "N -3.172 -11.023 25.624", "Ga -1.581 -0.916 26.271", "N -1.581 -0.916 28.217", "N -3.174 -11.019 30.809", "Ga -1.581 -0.917 31.478", "Pt -5.027 -0.096 33.865", "Pt -3.083 -0.698 35.826", "Pt -1.148 -1.300 37.790", "Pt 0.633 -9.864 33.857", "Pt 2.572 -10.491 35.839", "Pt -5.024 -0.087 37.796", "Pt -3.259 -8.671 33.889", "Pt -1.310 -9.264 35.825", "Pt 0.619 -9.868 37.797", "Pt -3.611 -2.535 33.824", "Pt -1.676 -3.153 35.820", "Pt 0.269 -3.755 37.783", "Pt -5.552 -1.917 35.837", "Pt -3.612 -2.536 37.802", "Pt -2.194 -4.971 33.781", "Pt -0.267 -5.597 35.822", "Pt 1.691 -6.206 37.783", "Pt 0.285 -3.756 33.900", "Pt -4.130 -4.365 35.827", "Pt -2.202 -4.977 37.805", "Pt -0.780 -7.414 33.814", "Pt 1.151 -8.040 35.834", "Pt -3.257 -8.658 37.789", "Pt 1.698 -6.214 33.901", "Pt -2.718 -6.809 35.821", "Pt -0.793 -7.417 37.802", "Pt -1.132 -1.297 33.884", "Pt -5.579 -1.917 39.753", "Pt -3.666 -2.515 41.731", "Pt -1.760 -3.114 43.702", "Pt 0.139 -3.714 45.656", "Pt -4.325 -4.312 47.625", "Pt -3.101 -0.685 39.761", "Pt -1.191 -1.286 41.730", "Pt -5.650 -1.890 43.699", "Pt -3.751 -2.489 45.656", "Pt -1.849 -3.087 47.625", "Pt 2.557 -10.487 39.753", "Pt -5.079 -0.067 41.729", "Pt -3.175 -0.665 43.702", "Pt -1.275 -1.264 45.656", "Pt -5.739 -1.862 47.625", "Pt -4.165 -4.368 39.757", "Pt -2.252 -4.964 41.733", "Pt -0.346 -5.565 43.701", "Pt 1.554 -6.164 45.656", "Pt -2.910 -6.763 47.625", "Pt -1.687 -3.132 39.764", "Pt 0.224 -3.738 41.731", "Pt -4.236 -4.341 43.700", "Pt -2.336 -4.939 45.656", "Pt -0.435 -5.538 47.625", "Pt -2.748 -6.815 39.761", "Pt -0.837 -7.413 41.732", "Pt 1.069 -8.016 43.700", "Pt -3.397 -8.615 45.656", "Pt -1.496 -9.213 47.625", "Pt -0.271 -5.580 39.762", "Pt 1.640 -6.192 41.731", "Pt -2.821 -6.793 43.701", "Pt -0.922 -7.389 45.656", "Pt 0.980 -7.988 47.625", "Pt -1.333 -9.262 39.760", "Pt 0.578 -9.862 41.730", "Pt 2.484 -10.466 43.699", "Pt -5.166 -0.039 45.656", "Pt -3.264 -0.637 47.625", "Pt 1.143 -8.031 39.757", "Pt -3.310 -8.644 41.729", "Pt -1.406 -9.242 43.702", "Pt 0.493 -9.840 45.656", "Pt 2.395 -10.438 47.625"], "doped": ["Ga -1.649 -8.306 8.073", "N -3.176 -9.184 7.435", "Ga -1.583 -8.272 13.275", "N -1.577 -8.266 10.031", "Ga -3.174 -9.189 10.669", "N -3.173 -9.190 12.622", "N -1.580 -8.273 15.221", "Ga -3.171 -9.191 15.870", "Ga -3.176 -5.510 8.117", "N 1.597 -6.432 7.491", "Ga -3.172 -5.515 13.278", "N -3.174 -5.513 10.035", "Ga 1.592 -6.437 10.687", "N 1.603 -6.433 12.630", "N -3.171 -5.516 15.223", "Ga 1.603 -6.435 15.869", "Ga -4.839 -2.793 8.073", "N 0.007 -3.677 7.433", "Ga -4.765 -2.759 13.275", "N -4.757 -2.753 10.030", "Ga 0.009 -3.675 10.669", "N 0.010 -3.676 12.622", "N -4.763 -2.760 15.221", "Ga 0.012 -3.679 15.870", "Ga 1.663 -8.306 8.073", "N 0.007 -9.188 7.492", "Ga 1.604 -8.272 13.275", "N 1.594 -8.266 10.031", "Ga 0.009 -9.178 10.686", "N 0.010 -9.191 12.630", "N 1.604 -8.273 15.221", "Ga 0.012 -9.191 15.869", "Ga 0.007 -5.437 8.073", "N -1.583 -6.432 7.491", "Ga 0.011 -5.512 13.275", "N 0.009 -5.520 10.031", "Ga -1.574 -6.437 10.687", "N -1.582 -6.433 12.630", "N 0.012 -5.516 15.221", "Ga -1.579 -6.435 15.869", "Ga -1.513 -2.793 8.073", "N -3.176 -3.670 7.494", "Ga -1.579 -2.759 13.275", "N -1.591 -2.753 10.031", "Ga -3.174 -3.666 10.687", "N -3.172 -3.678 12.630", "N -1.579 -2.760 15.221", "Ga -3.171 -3.678 15.869", "Ga -3.176 -0.007 8.115", "N -4.768 -0.919 7.491", "Ga 0.010 -11.027 13.279", "N 0.009 -11.023 10.033", "Ga -4.770 -0.924 10.687", "N -4.763 -0.920 12.630", "N 0.012 -11.029 15.223", "Ga -4.763 -0.922 15.869", "Ga -3.176 -10.942 8.075", "N -1.583 -0.919 7.491", "Ga -3.172 -11.025 13.275", "N -6.357 -0.011 10.032", "Ga -1.578 -0.924 10.687", "N -1.582 -0.920 12.630", "N -3.171 -11.028 15.221", "Ga -1.579 -0.922 15.869", "H 1.614 -6.422 6.473", "H 0.007 -9.206 6.473", "H -1.600 -6.422 6.473", "H -3.176 -3.690 6.475", "H -4.783 -0.908 6.472", "H -1.569 -0.908 6.472", "Ga -1.578 -8.274 18.463", "N -3.170 -9.192 17.816", "Ga -1.575 -8.276 23.649", "N -1.577 -8.275 20.409", "Ga -3.169 -9.194 21.057", "N -3.167 -9.195 23.003", "Ga -3.170 -5.518 18.463", "N 1.604 -6.436 17.815", "Ga -3.167 -5.520 23.649", "N -3.168 -5.519 20.409", "Ga 1.606 -6.438 21.057", "N 1.607 -6.439 23.003", "Ga -4.761 -2.761 18.463", "N 0.013 -3.680 17.816", "Ga -4.758 -2.763 23.650", "N -4.760 -2.762 20.409", "Ga 0.015 -3.681 21.057", "N 0.016 -3.682 23.003", "Ga 1.605 -8.274 18.463", "N 0.013 -9.192 17.815", "Ga 1.608 -8.276 23.652", "N 1.606 -8.275 20.409", "Ga 0.015 -9.194 21.057", "N 0.017 -9.195 23.002", "Ga 0.013 -5.518 18.463", "N -1.578 -6.436 17.815", "Ga 0.016 -5.519 23.651", "N 0.015 -5.519 20.409", "Ga -1.577 -6.437 21.057", "N -1.575 -6.438 23.002", "Ga -1.578 -2.761 18.463", "N -3.170 -3.680 17.815", "Ga -1.575 -2.763 23.651", "N -1.577 -2.762 20.409", "Ga -3.168 -3.681 21.057", "N -3.167 -3.681 23.003", "Ga 0.013 -11.030 18.463", "N -4.761 -0.923 17.815", "Ga 0.016 -11.033 23.650", "N 0.015 -11.031 20.409", "Ga -4.760 -0.924 21.056", "N -4.758 -0.925 23.002", "Ga -3.170 -11.030 18.463", "N -1.578 -0.923 17.815", "Ga -3.166 -11.032 23.651", "N -3.168 -11.031 20.409", "Ga -1.577 -0.925 21.057", "N -1.575 -0.925 23.003", "Ga -1.569 -8.273 28.851", "N -1.573 -8.277 25.593", "Ga -3.162 -9.195 26.245", "N -3.158 -9.195 28.192", "N -1.567 -8.275 30.804", "Ga -3.164 -9.199 31.456", "Ga -3.156 -5.516 28.842", "N -3.165 -5.520 25.594", "Ga 1.611 -6.438 26.245", "N 1.613 -6.438 28.193", "N -3.155 -5.518 30.792", "Ga 1.614 -6.457 31.393", "Ga -4.747 -2.762 28.844", "N -4.757 -2.763 25.595", "Ga 0.019 -3.681 26.246", "N 0.021 -3.680 28.193", "N -4.746 -2.762 30.796", "Ga 0.006 -3.672 31.399", "Ga 1.609 -8.283 28.827", "N 1.609 -8.277 25.599", "Ga 0.016 -9.196 26.244", "N 0.015 -9.198 28.189", "N 1.604 -8.288 30.770", "Ga 0.022 -9.191 31.500", "Ga 0.012 -5.524 28.831", "N 0.018 -5.520 25.598", "Ga -1.575 -6.441 26.241", "N -1.575 -6.443 28.185", "N 0.013 -5.523 30.771", "Ga -1.560 -6.426 31.537", "Ga -1.579 -2.762 28.830", "N -1.573 -2.763 25.597", "Ga -3.166 -3.683 26.240", "N -3.165 -3.684 28.184", "N -1.582 -2.761 30.772", "Ga -3.140 -3.679 31.532", "Ga 0.018 -11.032 28.847", "N 0.018 -11.033 25.595", "Ga -4.755 -0.926 26.245", "N -4.753 -0.927 28.192", "N -3.163 -0.012 30.795", "Ga -4.745 -0.929 31.500", "Ga -3.160 -11.034 28.840", "N -3.164 -11.032 25.597", "Ga -1.574 -0.924 26.244", "N -1.573 -0.922 28.190", "N -3.161 -11.031 30.788", "Ga -1.571 -0.922 31.458", "Pt -5.022 -0.099 33.854", "Pt -3.084 -0.691 35.830", "Pt -1.145 -1.300 37.791", "Pt 0.630 -9.857 33.847", "Pt 2.574 -10.489 35.843", "Pt -5.021 -0.081 37.809", "Pt -3.244 -8.695 33.877", "Pt -1.304 -9.269 35.829", "Pt 0.621 -9.873 37.811", "Pt -3.600 -2.523 33.815", "Pt -1.680 -3.148 35.818", "Pt 0.272 -3.758 37.775", "Pt -5.552 -1.906 35.840", "Pt -3.615 -2.534 37.802", "Pt -2.192 -4.970 33.768", "Pt -0.258 -5.595 35.811", "Pt 1.694 -6.203 37.776", "Pt 0.224 -3.666 33.869", "Pt -4.132 -4.362 35.816", "Pt -2.199 -4.976 37.799", "Pt -0.787 -7.418 33.814", "Pt 1.155 -8.047 35.837", "Pt -3.254 -8.656 37.791", "Pt 1.756 -6.299 33.863", "Pt -2.710 -6.812 35.818", "Pt -0.785 -7.418 37.801", "Pt -1.146 -1.268 33.873", "Pt -5.581 -1.919 39.754", "Pt -3.667 -2.517 41.732", "Pt -1.759 -3.116 43.702", "Pt 0.139 -3.714 45.656", "Pt -4.325 -4.312 47.625", "Pt -3.100 -0.692 39.767", "Pt -1.191 -1.290 41.731", "Pt -5.652 -1.890 43.699", "Pt -3.751 -2.489 45.656", "Pt -1.849 -3.087 47.625", "Pt 2.559 -10.487 39.757", "Pt -5.078 -0.066 41.729", "Pt -3.174 -0.665 43.701", "Pt -1.275 -1.264 45.656", "Pt -5.739 -1.862 47.625", "Pt -4.163 -4.367 39.754", "Pt -2.251 -4.963 41.734", "Pt -0.345 -5.566 43.702", "Pt 1.554 -6.164 45.656", "Pt -2.910 -6.763 47.625", "Pt -1.684 -3.137 39.760", "Pt 0.225 -3.741 41.730", "Pt -4.237 -4.339 43.701", "Pt -2.336 -4.939 45.656", "Pt -0.435 -5.538 47.625", "Pt -2.747 -6.810 39.758", "Pt -0.834 -7.411 41.733", "Pt 1.071 -8.016 43.700", "Pt -3.397 -8.615 45.656", "Pt -1.496 -9.213 47.625", "Pt -0.270 -5.580 39.757", "Pt 1.641 -6.189 41.729", "Pt -2.823 -6.790 43.702", "Pt -0.922 -7.389 45.656", "Pt 0.980 -7.988 47.625", "Pt -1.332 -9.254 39.765", "Pt 0.579 -9.863 41.729", "Pt 2.484 -10.466 43.698", "Pt -5.166 -0.039 45.656", "Pt -3.264 -0.637 47.625", "Pt 1.149 -8.030 39.757", "Pt -3.308 -8.640 41.730", "Pt -1.406 -9.241 43.701", "Pt 0.493 -9.840 45.656", "Pt 2.395 -10.438 47.625", "H 1.067 -4.933 33.086"]}, "notes_on_the_results": {"warnings": ["The clean cell has a built-in field, so its band edges are followed to the boundary, and in r²SCAN its barriers change by 0.03 eV for each Å by which that is placed differently.", "In r²SCAN the segregation energy from GaN changes by +0.38 eV at the lower density, so the main value isn't a lone dopant's."]}, "run_times": ["r²SCAN relaxation in our DFT code, 44 runs (238 to 239 atoms): 448 to 2,238 s each on 16 vCPUs (AMD EPYC, Intel Xeon).", "search of the dopant's sites with the learned potential PET-MAD (238 atoms): 1,257 s on 16 vCPUs (AMD EPYC).", "r²SCAN single point in our DFT code, 11 runs (1 to 239 atoms): 14 to 287 s each on 16 vCPUs (AMD EPYC).", "r²SCAN relaxation in our DFT code, 9 runs (239 to 477 atoms): 587 to 3,712 s each on 32 vCPUs (AMD EPYC).", "r²SCAN single point in our DFT code, 11 runs (238 to 239 atoms): 674 to 2,202 s each on 32 vCPUs (AMD EPYC).", "HSE06 single point in our DFT code, 10 runs (238 to 239 atoms): 458 to 661 s each on 32 vCPUs (AMD EPYC).", "r²SCAN single point in our DFT code, 4 runs (476 to 477 atoms): 879 to 1,296 s each on 60 vCPUs (Intel Xeon).", "r²SCAN band edges of a bulk crystal in our DFT code, 2 runs (4 atoms): 7 to 9 s each on 16 vCPUs (AMD EPYC).", "HSE06 band edges of a bulk crystal in our DFT code (4 atoms): 11 s on 16 vCPUs (AMD EPYC)."]}